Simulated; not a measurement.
{"property": "adsorption energy beyond DFT", "adsorbate": "NH2", "adsorbate_name": "amino radical", "adsorbate_formula": "H2N", "surface": "TiN(111), with a full layer of O in the places of the next N", "series": ["Adsorption of NHx on TiN(111), with a full layer of O in the places of the next N, changing the number of H", "Adsorption of the radicals CH3, NH2, OH and F on TiN(111), with a full layer of O in the places of the next N, changing the element", "Adsorption of NH2 on TiN(111), changing how the surface is ended"], "definition": "The energy of the slab with one adsorbate, less those of the relaxed clean slab and the free adsorbate, so that a negative one means binding. It has no zero-point, thermal or spin–orbit term.", "slab": "The slab was cut from the bulk crystal, with 7 atomic layers, of which 4 are Ti. The lowest 3 are held at the bulk's places. A held layer of O covers its back. Its cell has 48 Ti, 36 N and 24 O, and one adsorbate on one side, which is 1.08 per nm².", "structures": "A value beyond DFT is from single points on r²SCAN+rVV10's lattice and structures, and not at its own minimum. The structure with the adsorbate is the lowest found in which it stays whole, from poses that learned potentials proposed. Its N is bonded to 1 Ti of the surface. Within the slab 3 Ti–N bonds opened.", "methods": {"RPA": "Exact exchange and the RPA's correlation on PBEsol's orbitals, with PAW, cutoffs of 570 eV for the orbitals and 200 eV for the response, and the DFT code's own corrections for that cutoff and for the mesh. It takes the whole slab, without spin, in a cell 26 Å high, with a shifted 2×2 mesh, and the free adsorbate in a box, spin-polarised, with 1 unpaired electron. The slab has Fermi–Dirac smearing of 0.1 eV.", "the functionals": "Plane-wave PAW DFT, with a dipole correction and Gaussian smearing of 0.2 eV, extrapolated to none. r²SCAN+rVV10 relaxed the slabs at a cutoff of 570 eV with a shifted 2×2 mesh, and their energies are single points with a shifted 3×3 mesh. rev-vdW-DF2, vdW-DF2 and RPBE each relaxed the lowest structure and its references again, with no search of its own (so a looser form may be lower in it) and with the slab scaled to its own lattice, at 510 eV (570 for vdW-DF2). The free adsorbate is in a box, at Γ with 0.01 eV of smearing. The DFT code's cutoffs are the middle of a smooth edge, and its single points have its search for lower electronic states. The slab's runs have no spin, and that with the adsorbate was tested for a magnetic state."}, "known_errors": {"beyond DFT": "This sort of face and adsorbate is unchecked against measurements. In tests of convergence alone, a finer mesh or a higher response cutoff moved the RPA by 0.01 eV (1%) on average.", "the functionals": "This sort of face wasn't checked against measurements. On others r²SCAN+rVV10 mostly bound small adsorbates too strongly, with mean errors of 23% for atoms, radicals and CO on bare metals, 31% for other molecules there and 41% on bare conducting compounds. Against the RPA on its own structures, on Cu, Ru, Mo and TiN, r²SCAN+rVV10 bound molecules more strongly by 0.42 eV on average (44%, in 38 cases), and atoms and radicals by 0.45 eV (12%, in 17). rev-vdW-DF2 did so by 21% and 13%. In 70 random cases, two searches that were at least as thorough as this one differed by over 0.05 eV in five (by up to 1.2 eV, or about 50%), and in a sixth only one of them found a minimum with the molecule whole. So a lower structure is missed in a few per cent or more. In 25 cases, 1.3 to 2 times the area moved the energy by 0.02 eV on average (1%), and 0.19 at most. On ten metallic faces two more held layers moved CO's and O's energies by 0.06 eV on average (2%), and by 0.13 at most."}, "notes": ["The full, ordered layer is an idealised ending."], "adsorption_energy_eV": {"RPA": -2.52, "r²SCAN+rVV10": -2.83, "rev-vdW-DF2": -2.83, "vdW-DF2": -3.37, "RPBE": -2.74}, "agreement": "All the methods agree on the sign.", "structure": {"about": "In Å, from the slab's nearest atom, with z along the outward normal.", "cell_ang": [[10.347, 0.0, 0.0], [-5.174, 8.961, 0.0], [0.0, 0.0, 26.0]], "adsorbate": ["N 0.00 0.04 1.87", "H -0.63 0.59 2.43", "H 0.63 -0.49 2.45"], "nearest_atoms_of_the_slab": ["Ti 0.00 0.00 0.00", "O -0.89 1.48 -0.59", "O 1.74 -0.04 -0.60", "O -0.87 -1.54 -0.62", "O 1.71 -3.02 -0.72", "O 1.72 2.95 -0.73", "O -3.45 -0.04 -0.72", "Ti 0.01 2.91 -1.74", "Ti 2.53 1.45 -1.74", "Ti -2.56 1.43 -1.74", "N 0.88 1.50 -2.94", "N -1.79 -0.03 -2.95", "N 0.89 -1.58 -2.95"]}, "run_times": ["the RPA on PBEsol's orbitals, in the DFT code, 2 runs (108 to 111 atoms): 184 to 189 s each on one H200.", "the RPA on PBEsol's orbitals, for the free adsorbate, in the DFT code (3 atoms): 16 s on one H100."]}